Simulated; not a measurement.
{"formula": "NaAg2SeCl8", "space_group": "P2/m", "property": "band gap", "method": {"name": "HSE06, without phonons or spin–orbit coupling", "program": "dft", "known_error": "We have no test on such magnets, and in our tests on 44 magnetic insulators of 3d metals HSE06 missed the measured gap by 0.7 eV on average."}, "notes": ["Whether the gap is direct is judged in the zone of the magnetic cell, which is twice as large as the crystal's primitive cell and folds its bands.", "The remaining notes are on the crystal's structure and ground state.", "r²SCAN+rVV10 can choose the wrong magnetic order, or give one to a crystal that really has none."], "caution": "The crystal's structure or ground state is in some doubt; see the notes after the results.", "structure": {"cell": {"a": 5.971, "b": 7.687, "c": 6.324, "beta": 94.41}, "sites": [["Na", "1a", 0, 0, 0], ["Ag", "2l", 0.5, 0.2444, 0.5], ["Se", "1b", 0, 0.5, 0], ["Cl", "2m", 0.2517, 0, 0.3656], ["Cl", "2n", 0.2633, 0.5, 0.3358], ["Cl", "4o", 0.2258, 0.2802, 0.8509]], "relaxed_in": "r²SCAN+rVV10", "starting_structure": "a calculated one from the Alexandria database"}, "values": {"band_gap_eV": 0.45, "gap_type": "indirect", "least_direct_gap_eV": 0.49, "sizes_of_the_largest_moments_within_atomic_spheres_μB": {"Ag": 0.21, "Cl": 0.11}}, "ground_state": {"method": "r²SCAN+rVV10", "program": "dft", "energy_above_hull_meV_per_atom": 64, "band_gap_eV": 0.22, "magnetic_order": "antiferromagnetic"}, "notes_on_the_results": {"notes": ["The remaining notes are on the crystal's structure and ground state.", "The crystal's strongest bonds, judged by their lengths, formed layers before its relaxation, and now form a three-dimensional network."]}, "run_times": {"this_property": ["HSE06 single point with band energies, 3 runs (24 atoms, 16 k-points, spin-polarised): from 99 s (bands at 15 k-points) to 1.9 min (bands at 14 k-points) on 32 vCPUs (Intel Xeon), summing to 5.3 min.", "PBEsol+U single point (24 atoms, 6 k-points, spin-polarised): 17 s on 4 vCPUs (Intel Xeon).", "HSE06 single point (24 atoms, 16 k-points, spin-polarised): 40 s on 32 vCPUs (Intel Xeon).", "Together these used 3.2 vCPU-hours."]}}